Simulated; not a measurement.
{"formula": "Sr6RuIr2O12", "space_group": "C2/m", "property": "magnetic ground state among collinear orders", "method": {"name": "r²SCAN", "program": "The DFT code, and the DFT code for spin–orbit coupling, in r²SCAN's locally collinear form", "known_error": "On oxides and halides that come out as metals without a U in our tests, it told rightly whether a magnet has a net moment or is an antiferromagnet in 25 of 44, and gave moments to 32 of 38 that have no magnetic order. Its competing phases and elements may have used one too. Put on one zero, their energies agreed within 0.13 meV per atom in nine of ten, but about one magnetic run in fifty ended in another state."}, "notes": ["The moments are spins alone, and a site's is that within a sphere whose radius is about 0.4 of its atom's shortest bond. That holds only a third to three quarters of a 4d or 5d ion's spin.", "A label such as O1 counts that element's sites, in the structure's order.", "The values with spin–orbit coupling rest on a further run, with no atom moved and the spins started along c. All the others leave it out.", "Without a U, r²SCAN can turn an insulating oxide or halide with moments into a metal.", "The magnetic orders were compared without spin–orbit coupling, which is strong on Ru and Ir, and can change which is lowest.", "r²SCAN can give a metal moments that are too large, or that the real one lacks, and can choose the wrong order."], "caution": "Some of these results are doubtful; see the notes after them.", "structure": {"cell": {"a": 16.554, "b": 5.518, "c": 6.918, "beta": 113.51}, "sites": [["Sr", "4i", 0.1188, 0, 0.7076], ["Sr", "4i", 0.2163, 0, 0.2921], ["Sr", "4i", 0.4511, 0, 0.7061], ["Ru", "2a", 0, 0, 0], ["Ir", "4i", 0.3343, 0, -0.0003], ["O", "4e", 0.25, 0.25, 0], ["O", "4i", 0.0536, 0, 0.3227], ["O", "4i", 0.2794, 0, 0.674], ["O", "4i", 0.3881, 0, 0.3254], ["O", "8j", 0.0825, 0.2485, 0.0002]], "relaxed_in": "r²SCAN", "starting_structure": "a calculated one from the Materials Project"}, "values": {"magnetic_order": "ferromagnetic", "kind_of_order_is_decided_in_this_method": false, "net_moment_μB_per_formula_unit": 3.98, "magnetisation_T": 0.16, "site_moments_μB": {"Ru": 1.14, "Ir": 0.44, "O1": 0.13, "O5": 0.19}, "spin_polarisation_at_fermi_level_percent": -67, "with_spin_orbit": {"sizes_of_spin_moments_μB": {"Ru": 1.12, "Ir": 0.21, "O": {"from": 0.0, "to": 0.16}}, "net_spin_moment_μB_per_formula_unit": 2.96}, "without_it_on_the_same_k_points": {"sizes_of_spin_moments_μB": {"Ru": 1.14, "Ir": 0.44, "O": {"from": 0.01, "to": 0.19}}, "net_spin_moment_μB_per_formula_unit": 3.98}, "list_of_orders": [{"order": "parallel spins", "energy_meV_per_magnetic_atom": 0}, {"order": "spins opposed in none of the Ir–Ir pairs at 3.93 Å, all at 6.91 Å and all of the Ru–Ru pairs at 6.92 Å", "energy_meV_per_magnetic_atom": 0.4}, {"order": "spins opposed in half of the Ir–Ir pairs at 3.93 Å, 7/10 at 6.91 Å and half of the Ru–Ru pairs at 6.92 Å", "energy_meV_per_magnetic_atom": 7.4}]}, "ground_state": {"method": "r²SCAN", "program": "The DFT code, and the DFT code for spin–orbit coupling, in r²SCAN's locally collinear form", "energy_above_hull_meV_per_atom": 16}, "notes_on_the_results": {"notes": ["By their coarse meshes of k-points, the list's energies can be several meV off.", "The polarisation is averaged over about 0.1 eV, and is negative since it favours the minority spin.", "The magnetic order is undecided, since the lowest states are too close to rank with confidence. One of them has opposed spins and no net moment, and the values are for another. The pairs that O bridges at over 140° are Ir–O–Ru at 3.89 Å (180°); and Ir–O–Ir at 3.93 Å (180°).", "This is the lowest state found from 15 collinear starts. The list's distances and energies, per Ru or Ir atom, are from rougher runs with fewer k-points, on the structure relaxed from parallel spins. With the full k-points, and relaxed only where that promised a gain, the best other state lies 0.3 meV per Ru or Ir atom higher. The list leaves out further states, from +8.6 up.", "The majority spin has a gap of 0.11 eV, with the Fermi level within 0.05 eV of its lower edge.", "The run with the coupling was started afresh, and also from larger moments. The starts ended within 0.1 meV per atom of each other, and the first is given. The spins' common axis was held where it started, and another may be lower in energy.", "With spin–orbit coupling, Ir's spin density can point many ways within each atom, and r²SCAN has no unique form for that. The run with it takes the locally collinear form, which follows the spin's direction at each point. The gap and Ir's spin can depend strongly on that choice, and on the code. The projected form, which is the DFT code's default and takes only the spin along one axis, tends to give narrower gaps, and the multicollinear form wider ones. None is known to be the most accurate.", "The integral of the spin density's size, whatever its direction, is 3.23 μB per formula unit with the coupling and 4.15 without it."]}}